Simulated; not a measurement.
{"material": "amorphous SiO₂/largely crystalline HfO₂ with an oxide layer of 75% Sn and 25% Ti", "family": "dipole layers between amorphous silica and largely crystalline hafnia", "design": {"dopant": "Ti", "codopant": "Sn", "share": 75}, "added_cations_1e14_per_cm2": {"Sn": 5.44, "Ti": 1.81}, "method": "Learned potentials made this structure. NEP89 quenched the two films, and PET-MAD relaxed them, and then, with every mass set to 25 u, melted the middle of the stack at 5000 K, held it at 3200 K for 4.5 ps, cooled it to 1400 K in 9 ps and then to 100 K, and relaxed it. r²SCAN at 500 eV (PAW, Γ point, dipole correction) then relaxed it for up to 12 steps, towards 0.12 eV/Å. Atoms tagged 0 stayed where the potentials put them, and those tagged 2 moved as one body. The undoped stacks' and crystalline oxides' values were calculated beforehand in the DFT code, with the same PAW files. A threshold shift is the vacuum step of a blank, which is the same stack with a layer of HfO₂, less this stack's.", "check_against_measurements": "This method missed its check: for six elements, differences between mean shifts were 0.32 V off, where 0.25 was allowed and predicting no change gives 0.44. That supports a large change's direction, and not its size. The other quantities are unchecked. No measured shift was compared for Sn. Measured with Ti alone, in other stacks: about +0.25 V for 1 nm of its oxide (Maeng et al., Applied Physics Letters 96, 082905, 2010).", "limits": "There is no silicon channel, gate metal or fixed charge, and the layer was put at the interface by hand. The potentials have no explicit long-range electrostatics. PET-MAD's energies favour large dipoles more than r²SCAN's do, so it probably exaggerates differences between layers. The slab's free faces can set its gap. The melt's height is fixed by an assumed volume for each oxide, which the added thickness mostly repeats.", "note": "This is one small glass. Its step scatters from glass to glass by 0.6 to 1.2 V, depending on the layer, so only the mean of many is a prediction. A state's shares are as the DFT code divides it among the atoms, and another division would give other shares.", "zero_of_the_shifts": "The blank only adds HfO₂ to HfO₂, which should shift nothing, yet its vacuum step lies 0.26 ± 0.05 V from that of the stack with no layer, for an unknown cause. So the zero of these shifts is unsure by about that much, and those from the blank were mostly more negative than the measured ones. This layer's mean shift is negative from the blank and positive from the stack with no layer, so the calculation doesn't show which way it moves a threshold.", "threshold_shift_of_all_cells_V": {"mean": -0.177, "standard_error": 0.064, "cells": 120, "mean_from_the_stack_with_no_layer": 0.059}, "r2SCAN": {"vacuum_step_hafnia_less_silica_eV": -1.802, "slab_gap_eV": 2.89, "highest_filled_state_shares": {"Si": 0.03, "O": 0.96, "Hf": 0.0, "Sn": 0.01, "Ti": 0.0}, "lowest_empty_state_shares": {"Si": 0.02, "O": 0.52, "Hf": 0.05, "Sn": 0.27, "Ti": 0.13}, "threshold_shift_V": 0.951, "largest_force_left_eV_per_angstrom": 0.028, "dopants": {"Sn": {"effective_coordination_number": 4.7, "oxygen_bond_angstrom": 2.014, "share_of_its_oxygens_on_Si": 0.36, "share_of_its_oxygens_on_Hf": 0.55}, "Ti": {"effective_coordination_number": 3.79, "oxygen_bond_angstrom": 1.81, "share_of_its_oxygens_on_Si": 0.43, "share_of_its_oxygens_on_Hf": 0.43}}, "Si_O_Si_bridges": 42, "oxygens_on_one_Si": 12, "O_O_bonds": 0}, "structure_from_the_learned_potentials": {"cell_angstrom": [10.5, 10.5, 29.0], "elements": "Si O Si O O O O O O Si O O O O Si Si O Si O Si O O O O Si O Si Si O O Si O O Si Si Si O O O Si O Si O O O Si Si Si Si O O O O O O O O O O O Si Si O O Si O O Si O O O O O O O Hf Hf O O Hf O O O Hf O O Hf O Hf O O Hf O Hf O O Hf Hf O O Hf O O Hf O O O O Hf Hf Hf O O O O O Hf O Hf O O O O O O O O Hf Hf O O O Hf Hf Hf O O O O O O Hf Hf O O O Sn O O O Ti O O O Sn Sn O O O O Sn O Sn O Sn O O Ti", "tags": "000101000011010100011110011110011111011001010010000110010001110111100011112121111121212121212111112212112121222211122122222112111221221212221222111111111111111111111111", "positions_angstrom": [[9.522, 5.212, 6.467], [1.116, 10.161, 7.677], [8.882, 2.516, 6.46], [1.6, 0.281, 11.736], [2.77, 6.05, 5.634], [8.102, 2.26, 12.905], [8.828, 3.955, 5.683], [6.67, 3.954, 9.033], [2.35, 8.626, 5.752], [1.227, 9.735, 6.087], [3.896, 9.819, 11.68], [7.675, 4.019, 16.378], [7.623, 1.512, 6.193], [4.351, 8.217, 10.102], [9.323, 7.994, 6.406], [3.218, 4.502, 9.24], [2.025, 3.406, 5.372], [4.542, 7.228, 8.917], [2.175, 1.933, 7.422], [1.36, 1.839, 11.366], [8.254, 0.745, 10.791], [0.949, 1.793, 9.754], [2.647, 2.719, 11.933], [5.944, 7.46, 8.098], [6.15, 8.318, 6.718], [5.507, 7.786, 12.461], [8.992, 7.807, 15.17], [10.493, 8.11, 9.45], [2.914, 0.249, 9.413], [8.635, 5.38, 7.834], [1.447, 2.0, 5.965], [6.559, 9.386, 10.447], [6.118, 2.174, 10.989], [3.012, 3.384, 13.386], [9.658, 2.067, 13.375], [0.227, 5.124, 10.51], [1.71, 0.561, 5.244], [4.168, 3.197, 9.558], [6.194, 5.929, 14.686], [3.375, 7.465, 6.202], [9.518, 6.581, 5.624], [7.206, 1.346, 11.882], [7.717, 8.217, 6.299], [4.22, 5.76, 9.565], [3.365, 7.484, 7.828], [2.111, 4.739, 6.348], [2.515, 9.858, 10.73], [8.258, 4.146, 8.809], [6.875, 0.624, 7.359], [3.033, 4.495, 7.643], [9.944, 7.774, 7.912], [5.388, 9.85, 16.026], [0.092, 2.458, 12.133], [5.924, 9.937, 6.811], [8.842, 2.826, 8.058], [9.229, 8.944, 10.061], [4.935, 7.755, 5.747], [0.576, 4.932, 6.846], [10.242, 9.147, 5.718], [1.392, 8.787, 10.077], [8.001, 9.961, 9.831], [5.707, 2.686, 9.485], [5.98, 1.523, 8.351], [0.116, 6.617, 9.962], [5.208, 8.892, 11.3], [9.332, 4.336, 10.056], [8.262, 6.911, 16.345], [1.67, 0.915, 8.575], [10.326, 1.927, 6.088], [8.086, 10.448, 8.204], [1.731, 4.566, 9.95], [3.199, 2.17, 14.482], [4.948, 3.656, 19.622], [9.862, 1.389, 18.023], [1.311, 4.74, 23.751], [1.099, 0.134, 18.344], [8.316, 6.185, 22.221], [1.349, 9.088, 19.821], [8.238, 8.954, 19.878], [10.08, 7.889, 19.659], [10.028, 0.507, 13.727], [1.572, 1.264, 19.913], [6.559, 2.349, 21.745], [8.302, 10.486, 18.433], [1.304, 2.296, 23.688], [4.4, 7.397, 15.495], [3.059, 3.592, 23.327], [1.283, 0.839, 16.287], [6.561, 3.599, 23.332], [4.76, 1.113, 20.041], [4.814, 9.99, 23.748], [3.207, 2.465, 19.681], [10.058, 7.592, 21.73], [2.935, 7.868, 19.648], [8.119, 1.086, 20.095], [10.135, 6.554, 18.167], [6.317, 7.765, 16.187], [4.896, 10.395, 18.033], [6.564, 10.319, 21.934], [8.316, 9.997, 23.746], [6.614, 2.424, 19.678], [3.064, 5.063, 21.936], [5.9, 2.118, 14.96], [6.564, 7.754, 19.61], [10.06, 10.318, 21.924], [4.581, 4.186, 16.682], [3.058, 2.342, 21.74], [7.661, 3.897, 19.035], [4.814, 0.934, 22.226], [10.064, 8.846, 23.314], [1.311, 0.93, 22.213], [10.052, 2.346, 21.734], [2.78, 9.288, 17.657], [1.375, 6.357, 15.898], [8.204, 6.436, 19.886], [8.312, 2.304, 23.697], [4.814, 6.181, 22.224], [1.351, 6.511, 20.046], [3.065, 8.844, 23.318], [6.574, 7.597, 21.739], [3.067, 7.59, 21.735], [3.066, 10.315, 21.927], [4.808, 4.742, 23.756], [6.772, 8.96, 17.857], [4.766, 6.47, 20.076], [1.313, 7.549, 23.683], [6.482, 1.122, 18.09], [1.211, 5.278, 17.747], [8.35, 5.427, 17.973], [8.323, 7.553, 23.696], [6.563, 5.07, 21.942], [2.043, 9.216, 14.701], [8.312, 0.938, 22.219], [1.313, 6.176, 22.217], [4.491, 5.172, 18.418], [4.806, 2.299, 23.701], [1.738, 3.587, 16.643], [4.819, 7.55, 23.694], [8.313, 4.747, 23.752], [10.062, 5.064, 21.932], [6.238, 6.39, 17.879], [6.569, 8.847, 23.324], [10.059, 3.593, 23.323], [1.314, 9.99, 23.738], [6.547, 0.22, 12.884], [8.264, 0.752, 16.149], [6.75, 0.345, 14.875], [9.712, 6.917, 14.05], [0.222, 5.214, 12.096], [2.638, 6.92, 13.314], [2.65, 2.225, 16.202], [1.838, 4.247, 14.02], [4.757, 8.948, 19.434], [3.011, 6.66, 17.915], [4.526, 6.45, 13.582], [5.97, 4.01, 15.272], [9.962, 4.209, 17.521], [7.59, 8.697, 14.836], [4.417, 4.328, 13.472], [2.606, 4.268, 18.927], [0.945, 5.956, 13.754], [10.036, 9.387, 18.214], [9.168, 2.6, 16.539], [9.882, 2.924, 14.727], [2.608, 7.93, 16.12], [3.429, 1.444, 17.8], [10.07, 8.901, 15.697], [0.583, 10.19, 14.963]]}, "structure_after_r2SCAN": {"cell_angstrom": [10.5, 10.5, 29.0], "elements": "Si O Si O O O O O O Si O O O O Si Si O Si O Si O O O O Si O Si Si O O Si O O Si Si Si O O O Si O Si O O O Si Si Si Si O O O O O O O O O O O Si Si O O Si O O Si O O O O O O O Hf Hf O O Hf O O O Hf O O Hf O Hf O O Hf O Hf O O Hf Hf O O Hf O O Hf O O O O Hf Hf Hf O O O O O Hf O Hf O O O O O O O O Hf Hf O O O Hf Hf Hf O O O O O O Hf Hf O O O Sn O O O Ti O O O Sn Sn O O O O Sn O Sn O Sn O O Ti", "tags": "000101000011010100011110011110011111011001010010000110010001110111100011112121111121212121212111112212112121222211122122222112111221221212221222111111111111111111111111", "positions_angstrom": [[9.522, 5.212, 6.467], [1.116, 10.161, 7.677], [8.882, 2.516, 6.46], [1.566, 0.306, 11.738], [2.77, 6.05, 5.634], [7.985, 2.336, 12.802], [8.828, 3.955, 5.683], [6.67, 3.954, 9.033], [2.35, 8.626, 5.752], [1.227, 9.735, 6.087], [3.876, 9.84, 11.673], [7.535, 4.087, 16.074], [7.623, 1.512, 6.193], [4.328, 8.284, 10.041], [9.323, 7.994, 6.406], [3.2, 4.524, 9.233], [2.025, 3.406, 5.372], [4.542, 7.228, 8.917], [2.175, 1.933, 7.422], [1.29, 1.843, 11.302], [8.211, 0.794, 10.735], [0.875, 1.768, 9.708], [2.561, 2.763, 11.803], [5.944, 7.46, 8.098], [6.15, 8.318, 6.718], [5.484, 7.802, 12.358], [8.81, 7.857, 14.932], [10.482, 8.131, 9.45], [2.904, 0.285, 9.439], [8.635, 5.38, 7.834], [1.447, 2.0, 5.965], [6.548, 9.41, 10.39], [6.025, 2.198, 10.944], [2.932, 3.43, 13.242], [9.533, 2.081, 13.235], [0.2, 5.129, 10.464], [1.71, 0.561, 5.244], [4.141, 3.215, 9.518], [6.031, 5.997, 14.491], [3.375, 7.465, 6.202], [9.518, 6.581, 5.624], [7.127, 1.381, 11.791], [7.717, 8.217, 6.299], [4.201, 5.78, 9.598], [3.365, 7.484, 7.828], [2.111, 4.739, 6.348], [2.493, 9.877, 10.738], [8.258, 4.146, 8.809], [6.875, 0.624, 7.359], [3.033, 4.495, 7.643], [9.944, 7.774, 7.912], [5.15, 9.908, 15.776], [0.018, 2.466, 12.044], [5.924, 9.937, 6.811], [8.842, 2.826, 8.058], [9.229, 8.973, 10.071], [4.935, 7.755, 5.747], [0.576, 4.932, 6.846], [10.242, 9.147, 5.718], [1.383, 8.808, 10.081], [7.998, 9.978, 9.812], [5.674, 2.708, 9.438], [5.98, 1.523, 8.351], [0.102, 6.646, 9.99], [5.196, 8.947, 11.238], [9.319, 4.334, 10.039], [8.062, 6.955, 16.089], [1.67, 0.915, 8.575], [10.326, 1.927, 6.088], [8.086, 10.448, 8.204], [1.706, 4.594, 9.922], [3.088, 2.191, 14.312], [4.701, 3.725, 19.384], [9.659, 1.462, 17.813], [1.062, 4.828, 23.47], [0.858, 0.198, 18.108], [8.067, 6.273, 21.94], [1.116, 9.156, 19.559], [7.991, 9.03, 19.623], [9.828, 7.969, 19.389], [9.787, 0.486, 13.51], [1.334, 1.342, 19.656], [6.31, 2.438, 21.464], [8.061, 10.56, 18.173], [1.055, 2.385, 23.408], [4.198, 7.447, 15.25], [2.811, 3.681, 23.046], [1.036, 0.826, 16.028], [6.312, 3.688, 23.051], [4.51, 1.189, 19.76], [4.565, 10.079, 23.467], [2.962, 2.549, 19.409], [9.809, 7.68, 21.449], [2.708, 7.946, 19.385], [7.869, 1.176, 19.816], [9.915, 6.648, 17.893], [6.12, 7.814, 15.927], [4.649, 10.47, 17.773], [6.315, 10.408, 21.654], [8.068, 10.085, 23.465], [6.358, 2.495, 19.396], [2.815, 5.152, 21.655], [5.762, 2.181, 14.674], [6.328, 7.833, 19.338], [9.811, 10.407, 21.643], [4.446, 4.276, 16.451], [2.81, 2.43, 21.459], [7.362, 3.973, 18.707], [4.565, 1.022, 21.945], [9.815, 8.934, 23.033], [1.063, 1.019, 21.932], [9.804, 2.434, 21.453], [2.564, 9.361, 17.417], [1.203, 6.409, 15.681], [7.982, 6.51, 19.612], [8.063, 2.392, 23.416], [4.565, 6.27, 21.943], [1.123, 6.572, 19.751], [2.816, 8.933, 23.037], [6.325, 7.686, 21.458], [2.818, 7.679, 21.454], [2.817, 10.404, 21.646], [4.559, 4.831, 23.475], [6.542, 9.037, 17.598], [4.532, 6.554, 19.809], [1.064, 7.637, 23.402], [6.225, 1.204, 17.811], [0.99, 5.352, 17.552], [8.141, 5.506, 17.704], [8.074, 7.642, 23.415], [6.314, 5.158, 21.661], [1.848, 9.167, 14.433], [8.063, 1.026, 21.938], [1.064, 6.265, 21.936], [4.293, 5.239, 18.172], [4.558, 2.388, 23.42], [1.5, 3.62, 16.481], [4.57, 7.638, 23.413], [8.064, 4.836, 23.472], [9.814, 5.152, 21.651], [6.025, 6.478, 17.626], [6.32, 8.935, 23.043], [9.81, 3.682, 23.042], [1.066, 10.079, 23.457], [6.457, 0.223, 12.734], [8.061, 0.81, 15.967], [6.558, 0.396, 14.706], [9.588, 6.989, 13.836], [0.11, 5.147, 12.05], [2.526, 6.909, 12.974], [2.345, 2.239, 15.954], [1.809, 4.324, 13.92], [4.528, 9.026, 19.178], [2.815, 6.74, 17.655], [4.391, 6.487, 13.361], [5.804, 4.063, 15.028], [9.748, 4.274, 17.342], [7.419, 8.759, 14.618], [4.341, 4.356, 13.274], [2.405, 4.374, 18.7], [0.849, 6.011, 13.607], [9.791, 9.464, 17.975], [8.981, 2.664, 16.345], [9.834, 2.898, 14.593], [2.433, 7.987, 15.911], [3.167, 1.513, 17.536], [9.88, 8.943, 15.503], [0.394, 10.172, 14.695]]}, "run_times": ["melt and quench of 2 cells with the learned potential PET-MAD, 64 runs (168 atoms): 2,033 to 5,583 s each on 4 vCPUs (AMD EPYC, Intel Xeon).", "r²SCAN relaxation, 127 runs (168 atoms): 109 to 1,089 s each on 16 vCPUs (AMD EPYC, Intel Xeon).", "HSE06 single point, 3 runs (168 atoms): 490 to 1,494 s each on 16 vCPUs (AMD EPYC, Intel Xeon)."]}